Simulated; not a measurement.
{"material": "Pm-3m LaPb₃(100) on Pm-3m NdHg(110)", "family": "joints between two conductors", "design": {"substrate": "NdHg", "film": "LaPb3", "fit": 1}, "method": "One abrupt interface between two stoichiometric slabs in vacuum, at 0 K, with the film strained to the substrate. Indices are on the axes of each space group's standard setting. Each crystal was relaxed beforehand in r²SCAN+rVV10 in VASP. The learned potential PET-MAD ranked its faces and endings, and with D3 chose the arrangement, and but for magnetic metals and some other magnets set the film's thinning and inner displacements and each slab's far face, which DFT holds as they are. r²SCAN+rVV10 in our DFT code (PAW, 480 eV, dipole correction) relaxed up to 6 Å on each side of the interface, and the same atoms of each slab alone, for up to three pairs of endings. The values are those of the pair with the highest work of separation less the cost of its two cuts, which is the potential's less what the bare slabs gain in DFT.", "check_against_measurements": {"summary": "The works were compared with published values for 30 pairs. The 6 pairs of solid elements, whose values rest on estimated surface energies, were 0.27 J/m² off (root mean square), but the 24 of a metal on a carbide, nitride or boride, mostly measured as liquid drops and then raised by 28% (the median by which the solid metals' calculated surface energies exceed their liquids' measured surface tensions), were 1.3 J/m² too high on average, and their differences hardly beat predicting none (1.15 against 1.26 J/m²). The work functions of 41 faces, nearly all of elements, were 0.31 eV off, and 0.11 eV too low on average. Works between other compounds, and the distance, are unchecked. About a fifth of the library was added after this comparison: most of its magnets, ordered alloys and semimetals, every crystal of over 24 atoms, and those with Pr, Nd or a noble gas.", "properties": {"work of separation": {"bar": "missed, with an error in a change of 1.18 J/m², against a bar of 0.45 and 1.44 for predicting no change", "least_change_taken_as_resolved": "1.45 J/m²"}, "contact potential": {"bar": "missed, with an error in a change of 0.41 eV, against a bar of 0.30 and 0.82 for predicting no change", "least_change_taken_as_resolved": "0.45 eV"}}}, "warnings": ["The 4f electrons of Nd are held in the core, as for a trivalent atom, by pslibrary's PAW files with an added f projector that was set by agreement with VASP.", "Nothing tests how far the two crystals would react in time, or whether this interface could be grown. Other faces, endings or oxygen contents can give very different values."], "substrate": {"formula": "NdHg", "space_group": "Pm-3m", "lattice_lengths_A": [3.8, 3.8, 3.8], "face": "(110)", "cells_in_the_ending": 1, "outer_planes_before_relaxing": "NdHg, NdHg at 2.7 Å", "on_the_relaxed_bare_face": "each element's outermost atom lies at a depth of 0.0 Å for Nd and 0.0 Å for Hg", "bare_work_function_eV": 3.51}, "film": {"formula": "LaPb3", "space_group": "Pm-3m", "lattice_lengths_A": [4.921, 4.921, 4.921], "face": "(100)", "cells_in_the_ending": 1, "outer_planes_before_relaxing": "Pb₂, LaPb at 2.5 Å", "on_the_relaxed_bare_face": "each element's outermost atom lies at a depth of 0.0 Å for Pb and 2.7 Å for La", "note": "The lattice lengths are the unstrained crystal's, and the bare levels the strained film's.", "bare_work_function_eV": 4.12}, "fit": "5 cells of LaPb₃(100) on 6 of NdHg(110), with [02-1] along [1-10], in 122.5 Å² and 120 atoms; the film is strained by +3.6% and −2.3% in the plane and −1.0% along its normal", "values": {"work_of_separation_J_per_m2": 1.61, "shortest_distance_across_A": 3.03, "contact_potential_eV": 0.61}, "standard_errors": {}, "definitions": {"work_of_separation_J_per_m2": "The energy to part the interface into two relaxed slabs, with the film still strained.", "shortest_distance_across_A": "The shortest distance between an atom of the substrate and one of the film.", "contact_potential_eV": "The film's work function less the substrate's, on the bare faces that join."}, "search": ["the learned potential PET-MAD, with D3's dispersion, relaxed 32 placings of 2 pairs of endings, and has a work of separation of 1.62 J/m² for this one", "NdHg ends, before relaxing and in one cell of its face, in NdHg, NdHg at 2.7 Å", "LaPb₃ ends, before relaxing and in one cell of its face, in Pb₂, LaPb at 2.5 Å", "the potential has no spin, and was given La in place of Nd"], "other_endings": ["in the same DFT with LaPb₃ ending in LaPb, Pb₂ at 2.5 Å, which ranks 0.08 J/m² behind: contact potential −0.18 eV and work of separation 1.52 J/m², with a bare work function of 3.33 eV for LaPb₃ and Pb–Hg nearest across (its joined cell's furthest atom, of Pb, moved 0.63 Å)"], "bonding": "shortest distance across 3.03 Å (Pb–Hg, the film's atom first); contacts within 1.17 times their covalent radii and 0.7 Å of both atoms' shortest: Pb–Hg 4.1 per nm² at 3.03–3.23 Å, Pb–Nd 13.1 per nm² at 3.16–3.80 Å", "structure": {"cell_A": [[0.0, 10.748, 0.0], [-11.4, 0.0, 0.0], [0.0, 0.0, 40.32]], "symbols": "Nd Hg Nd Hg Nd Hg Nd Hg Nd Hg Nd Hg Nd Hg Nd Hg Nd Hg Nd Hg Nd Hg Nd Hg Nd Hg Nd Hg Nd Hg Nd Hg Nd Hg Nd Hg Nd Hg Nd Hg Nd Hg Nd Hg Nd Hg Nd Hg Nd Hg Nd Hg Nd Hg Nd Hg Nd Hg Nd Hg La Pb Pb Pb La Pb Pb Pb La Pb Pb Pb La Pb Pb Pb La Pb Pb Pb La Pb Pb Pb La Pb Pb Pb La Pb Pb Pb La Pb Pb Pb La Pb Pb Pb La Pb Pb Pb La Pb Pb Pb La Pb Pb Pb La Pb Pb Pb La Pb Pb Pb", "substrate_atoms": 60, "positions_from_the_learned_potential_A": [[-7.6, 10.73, 7.02], [-5.7, 2.67, 7.26], [-7.6, 2.68, 10.0], [-5.69, 10.75, 9.72], [-7.6, 0.0, 12.72], [-5.7, 2.69, 12.72], [-7.66, 2.72, 15.52], [-5.7, 0.08, 15.49], [-7.52, 0.1, 18.26], [-5.59, 2.58, 18.11], [-7.6, 5.36, 7.02], [-5.7, 8.04, 7.26], [-7.6, 8.06, 10.0], [-5.69, 5.37, 9.72], [-7.6, 5.37, 12.72], [-5.7, 8.06, 12.72], [-7.54, 8.01, 15.46], [-5.67, 5.29, 15.53], [-7.74, 5.14, 18.57], [-5.82, 8.02, 18.21], [-3.8, 10.73, 7.02], [-1.9, 2.67, 7.26], [-3.8, 2.68, 10.0], [-1.89, 10.75, 9.72], [-3.8, 0.0, 12.72], [-1.9, 2.69, 12.72], [-3.69, 2.62, 15.56], [-1.88, 10.67, 15.6], [-3.53, 10.66, 18.74], [-1.74, 2.7, 18.34], [-3.8, 5.36, 7.02], [-1.9, 8.04, 7.26], [-3.8, 8.06, 10.0], [-1.89, 5.37, 9.72], [-3.8, 5.37, 12.72], [-1.9, 8.06, 12.72], [-3.96, 8.11, 15.47], [-1.96, 5.44, 15.62], [-3.98, 5.31, 18.46], [-2.07, 7.98, 17.89], [-0.0, 10.73, 7.02], [-9.5, 2.67, 7.26], [-11.4, 2.68, 10.0], [-9.49, 10.75, 9.72], [0.0, 0.0, 12.72], [-9.5, 2.69, 12.72], [-0.07, 2.73, 15.58], [-9.51, 10.75, 15.45], [-11.26, 10.44, 18.35], [-9.74, 2.65, 18.22], [-0.0, 5.36, 7.02], [-9.5, 8.04, 7.26], [-11.4, 8.06, 10.0], [-9.49, 5.37, 9.72], [0.0, 5.37, 12.72], [-9.5, 8.06, 12.72], [-11.36, 8.02, 15.44], [-9.52, 5.36, 15.68], [-0.11, 5.69, 18.7], [-9.24, 7.99, 18.06], [-9.7, 1.93, 33.07], [-6.28, 0.85, 33.3], [-7.42, 3.01, 30.85], [-8.55, 10.53, 30.82], [-9.7, 1.93, 28.42], [-6.28, 0.86, 28.42], [-7.42, 3.0, 25.99], [-8.56, 10.53, 25.99], [-9.71, 1.89, 23.7], [-6.32, 0.91, 23.55], [-7.39, 2.68, 20.92], [-8.94, 10.5, 21.14], [-5.14, 4.08, 33.07], [-1.72, 3.0, 33.3], [-2.86, 5.16, 30.85], [-3.99, 1.94, 30.82], [-5.14, 4.08, 28.42], [-1.72, 3.0, 28.42], [-2.86, 5.15, 25.99], [-4.0, 1.93, 25.99], [-5.1, 4.13, 23.53], [-1.71, 2.97, 23.6], [-2.37, 5.08, 21.23], [-4.03, 2.27, 20.97], [-7.42, 8.38, 33.07], [-4.0, 7.3, 33.3], [-5.14, 9.46, 30.85], [-6.27, 6.23, 30.82], [-7.42, 8.38, 28.42], [-4.0, 7.3, 28.42], [-5.14, 9.45, 25.99], [-6.28, 6.23, 25.99], [-7.49, 8.38, 23.61], [-3.95, 7.31, 23.43], [-5.64, 9.62, 21.04], [-6.1, 6.41, 21.11], [-2.86, 10.53, 33.07], [-10.84, 9.45, 33.3], [-0.58, 0.86, 30.85], [-1.71, 8.38, 30.82], [-2.86, 10.53, 28.42], [-10.84, 9.45, 28.42], [-0.58, 0.86, 25.99], [-1.72, 8.38, 25.99], [-3.04, 10.52, 23.51], [-10.95, 9.48, 23.52], [-0.87, 1.0, 21.14], [-1.63, 8.4, 20.96], [-0.58, 6.23, 33.07], [-8.56, 5.15, 33.3], [-9.7, 7.31, 30.85], [-10.83, 4.08, 30.82], [-0.58, 6.23, 28.42], [-8.56, 5.15, 28.42], [-9.7, 7.3, 25.99], [-10.84, 4.08, 25.99], [-0.43, 6.24, 23.59], [-8.46, 5.09, 23.52], [-9.49, 7.18, 21.04], [-10.44, 3.85, 21.13]], "relaxed_positions_A": [[-7.6, 10.73, 7.02], [-5.7, 2.67, 7.26], [-7.6, 2.68, 10.0], [-5.69, 10.75, 9.72], [-7.6, 0.0, 12.72], [-5.7, 2.69, 12.72], [-7.62, 2.74, 15.37], [-5.65, 0.05, 15.4], [-7.47, 0.07, 18.01], [-5.64, 2.66, 17.91], [-7.6, 5.36, 7.02], [-5.7, 8.04, 7.26], [-7.6, 8.06, 10.0], [-5.69, 5.37, 9.72], [-7.6, 5.37, 12.72], [-5.7, 8.06, 12.72], [-7.56, 8.01, 15.34], [-5.69, 5.34, 15.4], [-7.74, 5.23, 18.3], [-5.76, 8.04, 17.94], [-3.8, 10.73, 7.02], [-1.9, 2.67, 7.26], [-3.8, 2.68, 10.0], [-1.89, 10.75, 9.72], [-3.8, 0.0, 12.72], [-1.9, 2.69, 12.72], [-3.74, 2.64, 15.42], [-1.88, 10.72, 15.46], [-3.62, 10.7, 18.4], [-1.78, 2.75, 18.12], [-3.8, 5.36, 7.02], [-1.9, 8.04, 7.26], [-3.8, 8.06, 10.0], [-1.89, 5.37, 9.72], [-3.8, 5.37, 12.72], [-1.9, 8.06, 12.72], [-3.87, 8.12, 15.33], [-1.92, 5.42, 15.47], [-3.94, 5.42, 18.15], [-2.02, 8.08, 17.73], [-0.0, 10.73, 7.02], [-9.5, 2.67, 7.26], [-11.4, 2.68, 10.0], [-9.49, 10.75, 9.72], [0.0, 0.0, 12.72], [-9.5, 2.69, 12.72], [-0.05, 2.75, 15.45], [-9.5, 10.77, 15.3], [-11.25, 10.51, 18.09], [-9.63, 2.67, 17.97], [-0.0, 5.36, 7.02], [-9.5, 8.04, 7.26], [-11.4, 8.06, 10.0], [-9.49, 5.37, 9.72], [0.0, 5.37, 12.72], [-9.5, 8.06, 12.72], [-11.36, 8.02, 15.32], [-9.56, 5.36, 15.61], [-0.11, 5.73, 18.44], [-9.3, 8.05, 17.85], [-9.74, 1.91, 32.86], [-6.32, 0.83, 33.09], [-7.46, 2.98, 30.64], [-8.59, 10.51, 30.61], [-9.73, 1.9, 28.22], [-6.31, 0.83, 28.22], [-7.45, 2.98, 25.78], [-8.59, 10.5, 25.78], [-9.75, 1.9, 23.44], [-6.36, 0.85, 23.38], [-7.42, 2.7, 20.64], [-8.94, 10.49, 20.83], [-5.18, 4.05, 32.86], [-1.76, 2.98, 33.09], [-2.9, 5.13, 30.64], [-4.03, 1.91, 30.61], [-5.17, 4.05, 28.22], [-1.75, 2.98, 28.22], [-2.89, 5.13, 25.78], [-4.03, 1.9, 25.78], [-5.18, 4.06, 23.33], [-1.76, 2.96, 23.36], [-2.47, 5.05, 20.92], [-4.06, 2.25, 20.67], [-7.46, 8.35, 32.86], [-4.04, 7.28, 33.09], [-5.18, 9.43, 30.64], [-6.31, 6.21, 30.61], [-7.45, 8.35, 28.22], [-4.03, 7.28, 28.22], [-5.17, 9.43, 25.78], [-6.31, 6.2, 25.78], [-7.47, 8.33, 23.35], [-4.03, 7.27, 23.27], [-5.62, 9.65, 20.74], [-6.02, 6.44, 20.78], [-2.9, 10.5, 32.86], [-10.88, 9.43, 33.09], [-0.62, 0.83, 30.64], [-1.75, 8.36, 30.61], [-2.89, 10.5, 28.22], [-10.87, 9.43, 28.22], [-0.61, 0.83, 25.78], [-1.75, 8.35, 25.78], [-3.0, 10.49, 23.3], [-10.89, 9.45, 23.34], [-0.9, 0.97, 20.85], [-1.59, 8.42, 20.71], [-0.62, 6.2, 32.86], [-8.6, 5.13, 33.09], [-9.74, 7.28, 30.64], [-10.87, 4.06, 30.61], [-0.61, 6.2, 28.22], [-8.59, 5.13, 28.22], [-9.73, 7.28, 25.78], [-10.87, 4.05, 25.78], [-0.54, 6.23, 23.36], [-8.55, 5.1, 23.37], [-9.46, 7.12, 20.78], [-10.46, 3.89, 20.83]], "largest_force_eV_per_A": 0.061}, "run_times": ["structure search with the learned potential PET-MAD and D3 (120 atoms): 179 s on 16 vCPUs (AMD EPYC).", "r²SCAN+rVV10 relaxation of a slab in our DFT code, 5 runs (60 to 120 atoms): 48 to 674 s each on 16 vCPUs (AMD EPYC, Intel Xeon).", "r²SCAN+rVV10 single point of a slab in our DFT code, 2 runs (120 atoms): 405 to 421 s each on 60 vCPUs (AMD EPYC, Intel Xeon).", "r²SCAN+rVV10 single point of a slab in our DFT code, 3 runs (60 atoms): 55 to 113 s each on 16 vCPUs (AMD EPYC, Intel Xeon)."]}